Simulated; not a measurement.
{"formula": "BaCu(SeO3)2", "space_group": "C2/c", "property": "surface energy and band edges", "of": {"face": "(1 0 0)", "termination": "O, with Se at 0.35 Å beneath it as cut"}, "method": {"name": "r²SCAN on a slab, with HSE06 for the band edges that are marked so", "program": "dft", "known_error": "Magnets with a gap are untested, and on ten faces of other crystals ionisation energies were on average 0.8 eV too low in r²SCAN and 0.4 eV off in HSE06, and up to 1.7 and 1.1 too low."}, "notes": ["The slab was started in the crystal's magnetic order, and no other was tried at the face.", "The band edges are the crystal's own, and leave out the face's states in the gap.", "The moments are sizes, for each element's outermost atoms, however deep those lie. Each is within a sphere whose radius is about 0.4 of its atom's shortest bond, so a change in that bond at the face changes the value by that alone.", "The cut breaks 4.9 Ba–O (2.77 Å) bonds per nm², for the two new faces together.", "The slab's atoms weren't shaken in DFT, so any distortion that orders the orbitals at the face may have been missed. In our tests with a U on six faces whose ions have a choice of orbitals, shaking lowered two surface energies, by 12 and 23%.", "The slab is bare and stoichiometric. A learned potential (PET-OMat) chose its cut and starting positions, from which r²SCAN relaxed it, with its middle held. A reconstruction may have been missed.", "The remaining notes are on the crystal's structure and ground state.", "r²SCAN can choose the wrong magnetic order, or give one to a crystal that really has none."], "caution": "The crystal's structure or ground state is in some doubt; see the notes after the results.", "structure": {"cell": {"a": 8.15, "b": 5.156, "c": 15.831, "beta": 90.69}, "sites": [["Ba", "4e", 0, 0.0232, 0.25], ["Cu", "4a", 0, 0, 0], ["Se", "8f", 0.1397, 0.4941, 0.4099], ["O", "8f", 0.0253, 0.2875, 0.0794], ["O", "8f", 0.0414, 0.2118, 0.9034], ["O", "8f", 0.1827, 0.4538, 0.3073]], "relaxed_in": "r²SCAN", "starting_structure": "a measured one from the Crystallography Open Database", "slab": {"atoms": 200, "thickness_A": 20.4, "surface_cell": {"a": 10.31, "b": 15.83, "gamma": 90.0}}}, "values": {"surface_energy_J_per_m2": 0.19, "ionisation_energy_eV": 5.86, "electron_affinity_eV": 4.04, "ionisation_energy_hse06_eV": 6.95, "electron_affinity_hse06_eV": 2.88, "gap_at_face_eV": 1.67, "filled_surface_states_above_valence_top_eV": 0.14, "tensile_surface_stress_averaged_over_directions_N_per_m": 0.3, "outer_atoms_move_out_from_slab_middle_A": {"O": -0.24}, "moment_within_spheres_of_topmost_atoms_μB": {"Cu": 0.66}, "their_moment_within_spheres_in_the_crystal_μB": {"Cu": 0.66}}, "ground_state": {"method": "r²SCAN", "program": "dft", "energy_above_hull_meV_per_atom": 0, "magnetic_order": "antiferromagnetic"}, "notes_on_the_results": {"notes": ["The remaining notes are on the crystal's structure and ground state.", "Without a U, the gap in r²SCAN of a compound with moments on an open d shell can be several times too narrow."]}, "run_times": {"this_property": ["The learned potential PET-OMat, first guess at the structure, which DFT may not use (40 atoms): 19 s on 4 vCPUs (Intel Xeon).", "The learned potential PET-OMat, screening and relaxations of candidate slabs, 6 runs: from 7 s (at most 96 atoms) to 12 min (at most 200 atoms, 10 faces) on 16 vCPUs (Intel Xeon), summing to 27 min.", "r²SCAN relaxation in a fixed cell, 5 runs (spin-polarised, cell with vacuum): from 3.3 min (120 atoms, 2 k-points, 5 steps) to 12 min (200 atoms, 2 k-points, 8 steps) on 16 vCPUs (AMD EPYC), summing to 35 min.", "r²SCAN relaxation in a fixed cell (280 atoms, 2 k-points, spin-polarised, cell with vacuum, 7 steps): 8.2 min on 32 vCPUs (AMD EPYC).", "r²SCAN single point, 11 runs (spin-polarised): from 23 s (40 atoms, 24 k-points) to 8.6 min (200 atoms, 4 k-points, cell with vacuum) on 16 vCPUs, summing to 45 min.", "r²SCAN single point (280 atoms, 4 k-points, spin-polarised, cell with vacuum): 15 min on 32 vCPUs (Intel Xeon).", "r²SCAN single point with band energies, 3 runs (spin-polarised): from 25 s (40 atoms, 18 k-points, bands at 1 k-point) to 22 min (200 atoms, 4 k-points, bands at 14 k-points, cell with vacuum) on 16 vCPUs, summing to 41 min.", "r²SCAN single point with band energies (280 atoms, 4 k-points, bands at 14 k-points, spin-polarised, cell with vacuum): 28 min on 32 vCPUs (Intel Xeon).", "HSE06 single point with band energies (40 atoms, 18 k-points, bands at 3 k-points, spin-polarised): 2.0 min on 32 vCPUs (AMD EPYC).", "HSE06 single point, 2 runs (120 atoms, 2 k-points, spin-polarised, cell with vacuum): 4.4 to 6.1 h each on 32 vCPUs (Intel Xeon).", "Together these used 403 vCPU-hours.", "These runs were for 3 cuts of its faces together."]}}